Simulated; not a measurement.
{"formula": "V4Cr2Si3C3", "space_group": "C2/c", "property": "electric field gradients and quadrupole couplings", "method": {"name": "r²SCAN", "program": "dft", "known_error": "In our tests on 74 crystals, none a known magnet or with a U, 83 quadrupole couplings lay typically 10% from the measured ones, but small ones can be far off, and in four salts with nearly degenerate d orbitals Fe's Mössbauer splittings were mostly 1.6 to 3 times too large."}, "notes": ["The gradients are for atoms at rest. Vzz is the tensor's principal value of largest size. A coupling is the size of eQVzz/h, for the isotope's tabulated quadrupole moment Q (Stone, IAEA, INDC(NDS)-0833, 2021). A site's number counts its element's sites in the structure's order.", "The gradients are those of the magnetic state, whose order, uneven filling of the orbitals or slight distortion can give a site a gradient or an asymmetry that the structure's symmetry forbids. Where it makes a site's atoms differ, the largest is given. An NQR line leaves out the hyperfine field of that order, which would split it.", "The remaining notes are on the crystal's structure and ground state.", "r²SCAN puts the magnetic metals Cr, Fe and Co too low in energy beside many of their compounds, so one that has been made can seem unstable, most of all where that element is among its competing phases.", "r²SCAN can give a metal moments that are too large, or that the real one lacks, and can choose the wrong order."], "values": {"sites": {"V1": {"Vzz_1e21_V_per_m2": 0.41, "asymmetry": 0.32, "Vzz_axis": "at 71° to its shortest bond (to C)", "isotope": "51V", "quadrupole_coupling_size_MHz": 0.516, "highest_NQR_line_MHz": 0.109}, "V2": {"Vzz_1e21_V_per_m2": 0.41, "asymmetry": 0.35, "Vzz_axis": "at 72° to its shortest bond (to C)", "isotope": "51V", "quadrupole_coupling_size_MHz": 0.51, "highest_NQR_line_MHz": 0.108}, "Cr": {"Vzz_1e21_V_per_m2": -1.33, "asymmetry": 0.15, "isotope": "53Cr", "quadrupole_coupling_size_MHz": 4.84, "highest_NQR_line_MHz": 2.43}, "Si1": {"Vzz_1e21_V_per_m2": -6.51, "asymmetry": 0.01}, "Si2": {"Vzz_1e21_V_per_m2": -6.43, "asymmetry": 0.01}, "C1": {"Vzz_1e21_V_per_m2": -0.14, "asymmetry": 0.31}, "C2": {"Vzz_1e21_V_per_m2": 0.07, "asymmetry": 0.22}}}, "structure": {"cell": {"a": 8.793, "b": 5.076, "c": 12.154, "beta": 103.96}, "sites": [["V", "8f", 0.1152, 0.0826, 0.0955], ["V", "8f", 0.2177, 0.0839, 0.4043], ["Cr", "8f", 0.054, 0.4162, 0.9106], ["Si", "4e", 0, 0.8952, 0.25], ["Si", "8f", 0.1559, 0.4275, 0.25], ["C", "4c", 0.25, 0.25, 0], ["C", "8f", 0.0841, 0.2475, 0.5]], "relaxed_in": "r²SCAN", "starting_structure": "a calculated one from the Open Quantum Materials Database"}, "ground_state": {"method": "r²SCAN", "program": "dft", "energy_above_hull_meV_per_atom": 80, "magnetic_order": "antiferromagnetic"}, "notes_on_the_results": {"notes": ["By Löwdin's projections, V1's d orbitals hold 3.97 electrons, and dxy + dx²−y² − (dxz + dyz)/2 − dz² is −0.04, with z along the axis of Vzz; V2's d orbitals hold 3.97 electrons, and dxy + dx²−y² − (dxz + dyz)/2 − dz² is −0.04, with z along the axis of Vzz. These counts move charge from anions to cations, so they compare only between sites with like neighbours, and to about 0.03 electron. A positive imbalance makes Vzz more positive, but uneven p orbitals, which aren't counted, often outweigh it.", "At Cr, Si1, Si2, C1 and C2, a coarser mesh of k-points may change the gradient by up to a quarter, or by 0.04 × 10²¹ V/m² where it is small."]}, "run_times": {"this_property": ["r²SCAN single point with electric field gradients, 2 runs (24 atoms, spin-polarised): 3.9 min (405 k-points) and 13 min (845 k-points) on 16 vCPUs.", "r²SCAN single point (24 atoms, 405 k-points, spin-polarised): 3.0 min on 16 vCPUs (AMD EPYC).", "Together these used 5.4 vCPU-hours."]}}